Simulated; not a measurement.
{"property": "capture of carriers at a defect's level", "host": "monoclinic HfO₂", "formula": "HfO2", "space_group": "P2_1/c", "defect": "C on a site of O next to Nb on a site of Hf", "symbol": "C_O–Nb_Hf", "level": "(+1/0)", "lies_on": "site 1 of O's 2 kinds (4 Hf at a mean 2.20 Å in the crystal)", "method": "Every value is calculated by DFT, and not measured, in our plane-wave PAW DFT code. Each is under its method's name: the screened hybrid HSE06; DD-r²SCAN, which is r²SCAN with a share of 1/ε∞ = 0.22 of unscreened exact exchange; the middle-range hybrid HISS; or plain r²SCAN, whose gap is too narrow. The cell has 144 sites, on r²SCAN's lattice, with one mean-value k-point and smooth cutoffs centred on 510 eV (HSE06 and HISS) and 540 eV (DD-r²SCAN and r²SCAN). Each charge's start came from a search of many sites, shapes and spins in r²SCAN and HSE06, on an earlier build. HSE06 relaxed those starts. To find two states that a downhill path joins, one charge's structure is then given the other charge and relaxed. Each method relaxed both states at those spins, and followed each along the line through the minima, with closed shells kept unpolarised. Lower electronic states were searched for at both minima's structures, and not at the other points. The points take a looser SCF tolerance than the default, which moved a test's energy by under 0.2 meV. Where the carrier leaves its orbital on the defect, the difference of the two curves is extended as a straight line. Levels have Kumagai and Oba's correction (Phys. Rev. B 89, 195205), and count from that method's own band edges. The ions beyond the cell are added, as a second vibration that a point charge displaces, to the relaxation energies, Huang–Rhys factors, light, barriers and cross-sections. Cross-sections follow Alkauskas, Yan and Van de Walle (Phys. Rev. B 90, 075202), on each method's anharmonic curves. All take HSE06's electron–phonon coupling with the bands within 26 meV of the edge, uncorrected for the cell's charge, and a point charge's Sommerfeld factor at HSE06's harmonic mean mass. That analysis is by our own code. There is no spin–orbit coupling, dispersion term, vibrational entropy or narrowing of the gap by vibrations.", "lab_check": {"result": "This kind missed most of the marks that were set before it was compared with measurements. Only its levels passed. The figures are HSE06's, mostly for Si, Ge and GaN, and no gate oxide or silicon nitride was checked.", "levels": "Passed in HSE06 and DD-r²SCAN, and missed in the other two. 55 of 57 were found, and missed by 0.13 eV on average (10% of the gap), and by up to 0.67. DD-r²SCAN's missed by 0.13, HISS's by 0.18 and r²SCAN's by 0.28. Differences within a host missed by 0.14 eV, which is 90% of their mean size, though those over 0.2 eV had the right sign in 93% of pairs. The only three in oxides (Ga₂O₃ and ZnO) were all about 0.4 eV too shallow (34 to 71% of their depth). HSE06's gaps of GaN and AlN are 8% too narrow, and the other hybrids' 5 to 16% too wide. Oxides' gaps may be further off.", "relaxation_energies": "Missed. 20 were too large by 0.17 eV on average (53% of the measured mean), as an offset and not a factor, and the other hybrids' were larger still. In GaN about 0.07 eV of that comes from how the measured ones are defined. Changes within a host were good to 28%, and those over 0.1 eV had the right sign in 96% of pairs. Ten phonon energies were 37% too low, largely as they leave out the ions beyond the cell.", "light": "Missed. All 16 energies were too low, by 0.45 eV on average (17%; DD-r²SCAN's missed by 12% and HISS's by 11%) and by up to 1.3 in ZnO, though changes over 0.2 eV within a host all had the right sign. Ten widths in GaN were within 11% on average, but their order was unreliable.", "cross_sections": "Missed badly. 30 of 44 got a value. The 16 that release under three times their relaxation energy were off by a median factor of 10, and by up to 10⁵. The other 14 were off by a median factor of about 6,000, and by up to 10¹⁰ or more, nearly all too low, as were all 7 at attractive centres.", "barriers": "Missed. The cross-sections' own had a value for only 11, which missed by 0.02 eV on average, or as much as their size. Of the 16 classical barriers on the curves, 8 were under 0.1 eV, and the rest were 0.12 to 2.3 eV. So a high barrier or a small cross-section here doesn't show that the real capture is slow."}, "known_error": "A random sample, of 69 levels of 25 defects, was repeated in HSE06 in a cell about twice as large, at one k-point. In gaps over 2 eV the levels moved by 0.3% of the gap on average, the relaxation energies by 1.5% of their mean and the barriers by 5% of theirs. In narrower gaps those were 1.3%, 7% and 27%, the last mostly in a few cases. Cross-sections typically moved under twofold, but at worst by over 10⁵ (in Ge). By the later, fuller set of those repeats, about one in nine distances between the minima, and one in seven Huang–Rhys factors, moved by 10% or more. Searching 26 crossings in all coordinates changed their barriers by about 20% of their mean, and lowered 5 by over 0.1 eV. In a small cell, VASP's HSE06 repeated 172 sums of the two relaxation energies to 0.3% of their mean in the wider gaps, and to 0.5% in the narrower. In one more it ended in another electronic state, and was 55% higher. A barrier that rests on an extended curve is rough. Searching 61 defects again, with three times the random moves, found a lower state at 7 of their 183 stable charges (4%).", "definitions": "Q is the mass-weighted distance along the straight line from the higher charge's minimum (x = 0) to the lower's (x = 1). A charge's relaxation energy is its energy at the other's structure above its own minimum. Its phonon energy is from the cell's curvature along Q about that minimum, and its Huang–Rhys factor counts the phonons in its relaxation. A barrier on the curves is the least classical energy at which the two states meet, with the carrier at its band's edge. Tunnelling or a crossing off the line can make a real activation energy far lower, and a repulsive centre's field adds to it. Marcus's is (released − λ)²/4λ, for the mean relaxation energy λ, where the two are within twofold. A capture is inverted if it releases more than the final charge's relaxation energy. Light's energies are vertical ones, between the level and that band's edge. They're given where they lie in the gap and both charges keep the carrier on the defect, and don't show that it glows. A width is at half height, for a Gaussian. It takes one vibration along the line for all those in the cell, and so is narrower than they would give wherever soft and stiff ones both take part. A cross-section is for direct capture by many phonons alone, into one final structure, and is the coefficient over √(3kT/m), with the density-of-states mass. It leaves out capture through excited or hydrogen-like states, other vibrations, Auger capture and light, so a real one can be far larger. The carrier is taken to be in its band, though many oxides trap holes by themselves. A host's atom between the sites, with an empty site beside it, has sometimes just swung aside by about 1 Å, with its bonds whole. A small v is a vacancy.", "notes_with_values_in_HSE06_unless_they_name_another_method": ["In this host HSE06 traps a hole with no defect, about 0.11 eV from its band's edge. So a defect binds one only by as much as its level is deeper than that.", "Some of these results are doubtful; see the notes after them."], "band_gap_eV": {"HSE06": 5.72, "DD-r²SCAN": 6.58, "HISS": 6.58, "r²SCAN": 4.59}, "level_above_valence_band_eV": {"HSE06": 2.32, "DD-r²SCAN": 2.58, "HISS": 2.81, "r²SCAN": 1.37}, "distance_between_the_minima_u½Å": {"HSE06": 5.48, "DD-r²SCAN": 5.38, "HISS": 5.43, "r²SCAN": 5.34}, "longest_move_of_an_atom_Å": {"HSE06": 0.59, "DD-r²SCAN": 0.58, "HISS": 0.6, "r²SCAN": 0.55}, "part_of_each_relaxation_energy_from_ions_beyond_the_cell_eV": 0.28, "states": [{"charge": 1, "net_spin_μB": 0, "structure_in_HSE06": "One C lies 0.45 Å from a 4-fold site of O, with 1 O at 1.59 Å, 1 Nb at 1.98 Å and 3 Hf at 2.31 to 2.56 Å. One Nb lies on a 7-fold site of Hf, with 6 O at 1.96 to 2.24 Å and 1 C at 1.98 Å. Those two atoms are 1.98 Å apart.", "relaxation_energy_eV": {"HSE06": 1.65, "DD-r²SCAN": 1.63, "HISS": 1.76, "r²SCAN": 1.32}, "phonon_energy_meV": {"HSE06": 39, "DD-r²SCAN": 38, "HISS": 40, "r²SCAN": 34}, "Huang_Rhys_factor": {"HSE06": 39.0, "DD-r²SCAN": 39.0, "HISS": 40.0, "r²SCAN": 34.0}}, {"charge": 0, "net_spin_μB": 1, "structure_in_HSE06": "One C lies on a 4-fold site of O, with 1 Nb at 1.99 Å, 3 Hf at 2.26 to 2.37 Å and 7 O at 2.53 to 2.90 Å. One Nb lies on a 7-fold site of Hf, with 6 O at 1.95 to 2.30 Å and 1 C at 1.99 Å. Those two atoms are 1.99 Å apart.", "relaxation_energy_eV": {"HSE06": 2.82, "DD-r²SCAN": 2.99, "HISS": 2.88, "r²SCAN": 2.88}, "phonon_energy_meV": {"HSE06": 32, "DD-r²SCAN": 33, "HISS": 34, "r²SCAN": 32}, "Huang_Rhys_factor": {"HSE06": 81.0, "DD-r²SCAN": 84.0, "HISS": 79.0, "r²SCAN": 85.0}}], "electron_capture": {"reaction": "C_O–Nb_Hf(+1) + e⁻ → C_O–Nb_Hf(0)", "centre": "attractive", "energy_released_eV": {"HSE06": 3.4, "DD-r²SCAN": 4.0, "HISS": 3.76, "r²SCAN": 3.22}, "barrier_rests_on_an_extended_curve_in": "HSE06, DD-r²SCAN, HISS and r²SCAN", "barrier_on_the_curves_eV": {"HSE06": 0.0, "DD-r²SCAN": 0.03, "HISS": 0.0, "r²SCAN": 0.0}, "Marcus's_barrier_eV": {"HSE06": 0.15, "DD-r²SCAN": 0.31, "HISS": 0.23}, "emitted_light_eV": {"HSE06": 0.58, "DD-r²SCAN": 1.02, "HISS": 0.89, "r²SCAN": 0.34}, "absorbed_light_that_frees_the_carrier_eV": {"HSE06": 5.05, "DD-r²SCAN": 5.64, "HISS": 5.52, "r²SCAN": 4.54}, "doubts_on_the_cross_section": "A value over 2.7e-14 cm² passes what s-wave scattering allows at 300 K, so it only shows that the capture is very fast.", "direct_multiphonon_cross_section_at_300_K_cm²": {"HSE06": 4.7e-14, "DD-r²SCAN": 1.6e-14, "HISS": 4.3e-14, "r²SCAN": 4.5e-14}, "its_range_among_the_hybrids_in_decades": 0.5, "in_HSE06": {"coupling_eV_per_u½Å": 0.0091, "coupling_taken_at": "C_O–Nb_Hf(0)", "Sommerfeld_factor_at_300_K": 10.0, "coefficient_at_300_K_cm³_per_s": 4.4e-07, "cross_section_cm²": {"150 K": 1e-13, "450 K": 2.8e-14}, "its_activation_energy_near_300_K_eV": -0.03}}, "hole_capture": {"reaction": "C_O–Nb_Hf(0) + h⁺ → C_O–Nb_Hf(+1)", "centre": "neutral", "energy_released_eV": {"HSE06": 2.32, "DD-r²SCAN": 2.58, "HISS": 2.81, "r²SCAN": 1.37}, "barrier_on_the_curves_eV": {"DD-r²SCAN": "not found, as the level stops moving", "HISS": "not found, as the level stops moving", "r²SCAN": 0.0}, "Marcus's_barrier_eV": {"HSE06": 0.0, "DD-r²SCAN": 0.01, "HISS": 0.03}, "emitted_light_eV": {"HSE06": 0.67, "DD-r²SCAN": 0.94, "HISS": 1.06}, "its_width_at_0_K_eV": {"HSE06": 0.41, "DD-r²SCAN": 0.41, "HISS": 0.42}, "absorbed_light_that_frees_the_carrier_eV": {"HSE06": 5.14, "DD-r²SCAN": 5.56, "HISS": 5.69, "r²SCAN": 4.25}, "doubts_on_the_cross_section": "In HSE06 the curves cross close to the minimum at which the coupling was taken, where a coupling that is linear in the move vanishes, so the cross-section may be off tenfold or more, mostly by being too small.", "direct_multiphonon_cross_section_at_300_K_cm²": {"HSE06": 1.4e-18}, "in_HSE06": {"coupling_eV_per_u½Å": 0.013, "coupling_taken_at": "C_O–Nb_Hf(0)", "Sommerfeld_factor_at_300_K": 1.0, "coefficient_at_300_K_cm³_per_s": 9e-12, "cross_section_cm²": {"150 K": 8.9e-19, "450 K": 2.4e-18}, "its_activation_energy_near_300_K_eV": 0.03}}, "agreement_between_methods": {"the_level_lies": {"in the gap's lower half": "HSE06, DD-r²SCAN, HISS and r²SCAN"}, "the_lower_barrier_on_the_curves_is": {"the electron's": "HSE06", "neither, within 0.05 eV or both too high": "r²SCAN"}, "the_electron's_capture_is": {"inverted": "HSE06, DD-r²SCAN, HISS and r²SCAN"}, "the_hole's_capture_is": {"inverted": "HSE06, DD-r²SCAN, HISS and r²SCAN"}, "range_of_λ_among_the_hybrids_as_percent_of_its_mean": 4}, "atoms_in_HSE06": {"orbital_that_takes_the_carrier": "By Löwdin's projections at x = 0.4 and one k-point, which can make like atoms differ, it has 44% on C1 (mostly p), 16% on O1 (mostly p), 7% on Hf2 (mostly d) and 5% on Nb1 (mostly d), and 1% on the half of the atoms that is furthest from the defect.", "bonds_and_near_distances_that_change_most_Å_from_+1_to_0": ["O1–C1 1.588 → 2.529", "Hf5–O1 2.862 → 2.238", "Hf3–C1 2.559 → 2.310", "Hf4–O1 2.309 → 2.145", "Hf2–C1 2.387 → 2.264", "O1–Nb1 2.122 → 2.225"], "columns": "atom | place at x = 0, in Å from the defect's middle | move to x = 1, in Å | moments at x = 0 and 1, in μB | Bader charges likewise", "nearest_atoms": ["C1 | -0.35 -0.53 -0.76 | 0.11 -0.35 0.08 | 0.00 0.54 | -0.97 -1.42", "Nb1 | 0.35 0.53 0.76 | -0.08 0.02 -0.14 | 0.00 0.02 | 2.70 2.69", "O1 | -0.63 1.01 -1.06 | -0.23 0.55 0.04 | 0.00 0.07 | -1.20 -1.36", "O2 | 1.39 2.00 -0.02 | 0.01 -0.02 -0.06 | 0.00 0.01 | -1.31 -1.30", "O3 | 1.98 -0.56 0.95 | -0.03 0.02 -0.05 | 0.00 0.02 | -1.31 -1.31", "O4 | -1.23 1.61 1.54 | -0.04 -0.03 0.02 | 0.00 0.00 | -1.38 -1.37", "O5 | 1.00 1.09 2.66 | -0.01 0.03 -0.12 | 0.00 0.00 | -1.34 -1.33", "O6 | -0.80 -1.04 1.87 | -0.02 0.00 -0.01 | 0.00 0.03 | -1.39 -1.38", "Hf1 | -1.64 -0.03 -2.62 | 0.10 0.08 0.18 | 0.00 0.11 | 2.70 2.71", "Hf2 | -1.96 -2.02 0.19 | 0.00 -0.04 0.02 | 0.00 0.06 | 2.72 2.69", "Hf3 | 0.72 -2.48 -2.02 | -0.03 -0.04 0.01 | 0.00 0.03 | 2.73 2.71", "O7 | -2.73 -1.47 -1.74 | 0.02 0.04 0.04 | 0.00 0.01 | -1.36 -1.36", "Hf4 | 0.73 2.61 -2.00 | -0.05 0.04 -0.01 | 0.00 0.00 | 2.78 2.77", "Hf5 | -2.04 3.13 0.25 | 0.07 -0.04 -0.07 | 0.00 0.00 | 2.74 2.77"]}, "curves_in_HSE06": {"columns": "x | Q in u½Å | the cell's energy in eV above its own minimum, of C_O–Nb_Hf(+1) | of C_O–Nb_Hf(0). Brackets mark a point that the curve leaves out, as one charge's electrons are changing their state there or before it, and a dash one that wasn't obtained.", "points": ["-0.48 | -2.61 | 2.688 | (5.716)", "-0.39 | -2.12 | 1.467 | (4.396)", "-0.28 | -1.54 | 0.628 | (3.447)", "-0.22 | -1.19 | 0.329 | (3.085)", "0.00 | 0.00 | 0.000 | (2.532)", "0.20 | 1.10 | 0.140 | 2.029", "0.40 | 2.19 | 0.422 | 1.195", "0.60 | 3.29 | 0.736 | 0.545", "0.80 | 4.39 | 1.044 | 0.141", "1.00 | 5.48 | 1.369 | 0.000", "1.20 | 6.59 | 1.803 | 0.162", "1.38 | 7.58 | 2.413 | 0.629", "1.55 | 8.52 | 3.313 | 1.434", "1.72 | 9.44 | 4.586 | 2.641"]}, "host_crystal": {"primitive_cell_Å": ["5.1136 0.0000 -0.0068", "0.0000 5.1816 0.0000", "-0.8647 0.0000 5.2237"], "supercell_matrix": [[-1, 2, -1], [1, 2, 1], [2, -1, -1]], "nearest_image_Å": 12.4, "means_over_directions_in_r²SCAN": {"optical_permittivity": 4.55, "static_permittivity": 17.6, "mean_longitudinal_optical_phonon_meV": 83}, "masses_of_one_band_and_valley_in_HSE06": {"electron": {"density_of_states": 1.6, "harmonic_mean": 1.3}, "hole": {"density_of_states": 3.1, "harmonic_mean": 2.7}}}, "notes_on_the_results": {"notes_with_values_in_HSE06_unless_they_name_another_method": ["This C_O–Nb_Hf(+1) lies 0.44 eV above the lowest that was found at that charge, and so is metastable. The level between the two charges' lowest states is at 2.76 eV from the valence band's edge.", "C_O–Nb_Hf(+1) is never the lowest charge (a negative U), by at least 0.09 eV: +2 and -1 are equal at 2.67 eV from the valence band's edge, though their lowest states and its own aren't all on one kind of site.", "At the other charge's structure C_O–Nb_Hf(+1) has a lower electronic state than the one whose values are given: by 0.31 eV in HSE06 (net spin 0 μB), 0.49 eV in DD-r²SCAN (net spin 0 μB), 0.43 eV in HISS (net spin 0 μB) and 0.42 eV in r²SCAN (net spin 2 μB).", "C_O–Nb_Hf(0) is never the lowest charge (a negative U), by at least 0.18 eV: +2 and -1 are equal at 2.67 eV from the valence band's edge, though their lowest states and its own aren't all on one kind of site.", "In HSE06, DD-r²SCAN, HISS and r²SCAN the carrier changes its orbital on the defect between the minima. The curves keep to one orbital, so barriers beyond that change are less sure.", "In DD-r²SCAN and HISS the level stops moving along the line before it reaches the valence band. An excited state, which an extended curve may follow, or other motions could still take it there, so this doesn't show that holes are captured slowly."]}, "run_times": ["HSE06 relaxation and search for lower electronic states in our DFT code, 4 runs (144 atoms): 32 to 58 s each on one H100.", "HSE06 in our DFT code: both charges' relaxations, the points of both curves, and the searches for lower electronic states (144 atoms): 341 s on one H100.", "HSE06 relaxation of the perfect supercell, and band edges in the primitive cell, in our DFT code (144 atoms): 19 s on one H200.", "HSE06 electron–phonon couplings with the band edges in our DFT code (144 atoms): 163 s on one H100.", "DD-r²SCAN in our DFT code: both charges' relaxations, the points of both curves, and the searches for lower electronic states (144 atoms): 384 s on one H100.", "DD-r²SCAN relaxation of the perfect supercell, and band edges in the primitive cell, in our DFT code (144 atoms): 17 s on one H200.", "HISS in our DFT code: both charges' relaxations, the points of both curves, and the searches for lower electronic states (144 atoms): 460 s on one H100.", "HISS relaxation of the perfect supercell, and band edges in the primitive cell, in our DFT code (144 atoms): 49 s on one H200.", "r²SCAN in our DFT code: both charges' relaxations, the points of both curves, and the searches for lower electronic states (144 atoms): 1,593 s on 32 vCPUs (AMD EPYC 9755).", "r²SCAN relaxation of the perfect supercell, and band edges in the primitive cell, in our DFT code (144 atoms): 20 s on 32 vCPUs (AMD EPYC)."]}